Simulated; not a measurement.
{"formula": "MgAl2SiN4", "space_group": "I-42m", "property": "point defect", "of": {"defect": "Mg vacancy"}, "method": {"name": "HSE06 supercell at one k-point, with the atoms held where r²SCAN left them after a search in PBEsol, and corrected for its size", "program": "VASP 6.6.1, with our DFT code for the band gap and the permittivities, and pydefect 0.10.1 for the correction", "known_error": "This sort of defect wasn't checked systematically, but donors' levels deeper than 0.1 eV were 0.3 eV from measured ones on average, and anion vacancies' 0.5 eV; it binds localised holes less deeply than our study in r²SCAN, by up to 2 eV in the widest gaps."}, "notes": ["Charges from +2 to −2 were calculated, in a supercell of 80 atoms whose images lie 9.5 Å apart. There, at one mean-value k-point, away from Γ, VASP relaxed 28 defect structures with PBEsol, and then, with r²SCAN, the best at each charge that the defect held. A relaxation stops, often at its first step in the second functional, once it is predicted to gain under 4 meV more in the first or 8 meV in the second, and that gain is counted. One that runs out of steps may have up to 50 meV left. The size correction (after Kumagai and Oba) uses a static permittivity of 7.8 to 8.6 by axis.", "At a charge of 0 or above, the vacancy's holes can bond the anions around it in many ways. So further starting structures brought those anions together, or moved one towards the empty site. The most promising new structures, if any, were also relaxed in r²SCAN, and count where it finds them clearly lower. A still lower one isn't ruled out.", "The remaining notes are on the crystal's structure and ground state.", "The gap in r²SCAN is typically 20 to 30% too narrow, by our tests."], "caution": "Some of these results are doubtful; see the notes after them.", "values": {"host_band_gap_eV": 4.48, "stable_charges": [0, -1, -2], "further_charges_may_be_stable": true, "transition_levels": [{"charges": "0/-1", "above_valence_band_eV": null, "below_conduction_band_eV": null}, {"charges": "-1/-2", "above_valence_band_eV": 2.18, "below_conduction_band_eV": 2.3}]}, "structure": {"cell": {"a": 4.466, "c": 8.417}, "sites": [["Mg", "2a", 0, 0, 0], ["Al", "4d", 0, 0.5, 0.25], ["Si", "2b", 0, 0, 0.5], ["N", "8i", 0.2211, 0.2211, 0.3737]], "relaxed_in": "r²SCAN", "starting_structure": "a calculated one from the Alexandria database"}, "ground_state": {"method": "r²SCAN", "program": "our DFT code", "energy_above_hull_meV_per_atom": 43, "magnetic_order": "none"}, "notes_on_the_results": {"notes": ["VASP then ran HSE06 on three of the defect's structures and on the perfect cell, with the atoms held. Those are the states that were stable in r²SCAN or might become so, and the hybrid hasn't tested any other charge. The valence-band top is the perfect cell's highest level, moved by r²SCAN's step from its k-point to the true top, and the gap of 4.5 eV is HSE06's by our DFT code.", "As the Fermi level rises through the gap, the defect's charge goes from 0 to −1, then −2. (0/−1) isn't settled: at a charge of 0, a further hole may well be held like the one before it, but this method can't show by how much. (−1/−2) lies 2.18 eV above the valence-band top and 2.30 eV below the conduction-band bottom. It isn't known whether the defect can turn positive.", "Counting from the valence-band top, the study from r²SCAN's energies, in the same gap, has (0/−1) not settled; (−1/−2) at 2.54 eV. That study's energy at a charge of −1 isn't plain r²SCAN's, whose self-interaction tends to spread a carrier. The trapped hole's energy is taken from its orbital, as calculated in the same structure without that carrier.", "At a charge of −2, its 4 nearest N (at first 2.06 Å away) move about 0.1 Å outwards. At a charge of −1, with one unpaired electron and 70% of the atoms' spin on one N, its 4 nearest N (at first 2.06 Å away) move about 0.1 Å outwards.", "With self-interaction taken out, the study in r²SCAN traps a hole 2.54 eV from the valence-band top, at a charge of −1. Methods can differ by half an eV or more on such a carrier, even on one structure.", "HSE06 often makes so wide a gap too narrow, by a few tenths of an eV or, in the widest, by over 2 eV, so levels may lie further from one edge or both than is given, and one just inside the true gap may be missed."]}, "run_times": {"this_property": ["Our DFT code, r²SCAN single point (8 atoms, 5×5×5 k-mesh): 6 s on 4 vCPUs (AMD EPYC).", "Our DFT code, HSE06 single point with band energies (8 atoms, 75 k-points, bands at 4 k-points): 20 s on 16 vCPUs (AMD EPYC).", "Our DFT code, r²SCAN single point with band energies (8 atoms, 245 k-points, bands at 4 k-points): 7 s on 4 vCPUs (AMD EPYC).", "Our DFT code, r²SCAN DFPT Γ-point phonons, permittivity and Born charges with their ground state (8 atoms, 5×5×5 k-mesh, further k-points of its own for the field's response): 16 s on 4 vCPUs (Intel Xeon 6975P-C).", "pydefect, finite-size charge corrections, 36 runs: 2 to 4 s each on 4 vCPUs (AMD EPYC), summing to 87 s.", "Its runs, timed or not, include those on the perfect crystal, and the semilocal search for the defect's structures."]}}